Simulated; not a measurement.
{"formula": "YF3", "space_group": "Pnma", "property": "a calculation that gave no result", "of": {"calculation": "a search for hops corrected by DFT", "settings": {"ion": "F", "by": "interstitial", "directions": 3}}, "method": {"name": "a search for hops corrected by DFT, for the crystal as relaxed in r²SCAN", "program": "UPET 0.3.1, and the DFT code"}, "notes": ["The remaining notes are on the crystal's structure and ground state.", "The gap of a halide in r²SCAN is typically 25 to 35% too narrow, by our tests."], "structure": {"cell": {"a": 6.376, "b": 6.863, "c": 4.377}, "sites": [["Y", "4c", 0.1311, 0.25, 0.062], ["F", "4c", 0.4774, 0.25, 0.9118], ["F", "8d", 0.1653, 0.5632, 0.8796]], "relaxed_in": "r²SCAN", "starting_structure": "a measured one from the Crystallography Open Database"}, "ground_state": {"method": "r²SCAN", "program": "dft", "energy_above_hull_meV_per_atom": 0, "magnetic_order": "none"}, "notes_on_the_results": {"notes": ["No barrier is given for interstitial F in all three directions, since one candidate hop was only screened, and not followed to its saddle, and the learned potential errs too much for this defect to be sure that this hop isn't the lowest. The search ran in the learned potential PET-MAD, in a supercell of 64 atoms that repeats every 9.4 Å, with the crystal's lattice held. The interstitial is made by adding F⁻, against a uniform background charge. As the potential relaxes it, without DFT, the interstitial can rest in several forms. Form A is at (0.25, 0.25, 0.57), with 3 Y at 2.19 to 2.37 Å and 6 F at 2.23 to 2.58 Å. Form B, which is 0.06 eV higher, is a pair of F atoms 2.21 Å apart that share one F1 site. Form C, which is 0.04 eV higher, is a pair of F atoms 2.18 Å apart that share one F1 site. Form D, which is 0.16 eV higher, is a pair of F atoms 2.24 Å apart that share one F2 site. In r²SCAN, with the potential's correction for the cell's size, form A is the lowest, and form B is 0.07 eV higher, form C is 0.13 eV higher and form D is 0.19 eV higher. Energies are counted from the interstitial's lowest form, and the potential's values, with the same correction for the cell's size, are in brackets. Those, and the lengths of the hops, come from structures that the potential relaxed and DFT didn't. The interstitial's hops calculated in r²SCAN are one from form A to form B, of 1.13 Å, with its saddle at 0.06 eV (0.07); one from form A to form B, in which 2 atoms move together, by 1.14 and 0.95 Å, at 0.09 eV (0.09); one from form B to form C, in which the interstitial only turns in place, 2 atoms moving by 1.40 and 1.26 Å, at 0.16 eV (0.10); one from form A to form C, in which 2 atoms move together, by 1.75 and 1.35 Å, at 0.17 eV (0.10); one from form C to form D, in which 3 atoms move together, by 1.35, 1.03 and 0.94 Å, at 0.19 eV (0.16); one from form A to form C, in which 3 atoms move together, by 1.93, 1.62 and 0.84 Å, at 0.19 eV (0.20); one from form C to form D, in which 3 atoms move together, by 1.32, 1.19 and 0.84 Å, at 0.22 eV (0.17). The potential's own energies, on structures that it relaxed and DFT didn't, give 0.17 eV. Taken as they stand, DFT's give a path in all three directions at 0.19 eV, which includes −0.07 eV for the cell's size, from structures that the potential relaxed and DFT didn't. That figure fails a check, so it may be far off, and doesn't count as a value. In the supercell the potential has 0.08 eV for the saddle that limits its own easiest path, and on the same structures, with no atom moved, a second potential, PET-OMat, has 0.06 eV."]}, "run_times": {"this_calculation": ["The learned potential PET-MAD, relaxations and nudged elastic bands for an interstitial's hops (65 atoms, at least 13 paths, minima and saddles relaxed again with 321 atoms): 15 min on 16 vCPUs (AMD EPYC).", "The learned potential PET-MAD, finite-difference Hessian to precondition DFT's steps, 11 runs (65 atoms): 51 to 76 s each on 4 vCPUs (AMD EPYC), summing to 12 min.", "r²SCAN single point, 22 runs (65 atoms, 1 k-point, charged cell): 17 to 39 s each on 4 vCPUs, summing to 11 min.", "Together these used 5.4 vCPU-hours."]}}